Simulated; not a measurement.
{"formula": "K2CaZr(C2O4)4·8H2O", "space_group": "I-4", "property": "second-order optical susceptibility", "method": {"name": "r²SCAN perturbation theory to third order, for the electrons at low frequency with the ions held, on the structure from r²SCAN+rVV10", "program": "The DFT code, with our own scripts for the figures over directions", "known_error": "In our tests on 17 crystals with gaps over 1.5 eV in r²SCAN, a main entry was typically 15% from the one measured with infrared light and at worst 3 times it, in NaNO₂, and small entries were far rougher."}, "notes": ["The response has local fields but no excitons, and keeps r²SCAN's own gap, which is about 3.6 eV on its k-mesh, though a mesh can miss the band edges.", "d is half of χ⁽²⁾, in Voigt's notation with x, y and z along a, b and c. Symmetry, and Kleinman's at low frequency, gives the entries that aren't listed, and all change sign in the inverted crystal.", "A powder's d is Kurtz and Perry's root mean square over orientations, which ignores phase matching. The largest d is a size, without its sign.", "Miller's ratio is the powder's d over the cube of the mean linear susceptibility.", "The groups that contain hydrogen are held in one orientation here. In a real crystal such groups often turn or are disordered, which can average their share of the effect away.", "The remaining notes are on the crystal's structure and ground state.", "The gap in r²SCAN+rVV10 is typically 20 to 30% too narrow, by our tests."], "structure": {"cell": {"a": 11.294, "c": 8.66}, "sites": [["K", "2a", 0, 0, 0], ["K", "2c", 0, 0.5, 0.25], ["Ca", "2b", 0, 0, 0.5], ["Zr", "2d", 0, 0.5, 0.75], ["H", "8g", 0.0911, 0.2459, 0.2624], ["H", "8g", 0.0917, 0.7413, 0.9906], ["H", "8g", 0.1684, 0.7499, 0.1394], ["H", "8g", 0.1678, 0.2509, 0.1123], ["C", "8g", 0.0015, 0.2782, 0.5465], ["C", "8g", 0.0072, 0.7685, 0.7122], ["O", "8g", 0.0035, 0.2062, 0.4386], ["O", "8g", 0.005, 0.687, 0.8154], ["O", "8g", 0.0066, 0.3899, 0.5367], ["O", "8g", 0.016, 0.8755, 0.7341], ["O", "8g", 0.1469, 0.2951, 0.2057], ["O", "8g", 0.1478, 0.792, 0.044]], "relaxed_in": "r²SCAN+rVV10", "starting_structure": "a measured one from the Crystallography Open Database"}, "values": {"powder_d_pm_per_V": 0.39, "largest_d_with_pump_and_harmonic_polarised_alike_pm_per_V": 0.54, "light_polarised_for_that_d": "at θ = 55° from z and φ = 4° from x", "d_pm_per_V": {"d31": 0.46, "d14": 0.07}, "refractive_indices_for_light_polarised": {"across c": 1.551, "along c": 1.549}, "miller_ratio_pm_per_V": 0.142}, "ground_state": {"method": "r²SCAN+rVV10", "program": "dft", "energy_above_hull_meV_per_atom": 35, "magnetic_order": "none"}, "run_times": {"this_property": ["r²SCAN DFPT Raman tensors and χ⁽²⁾ with their ground state (52 atoms, 2×2×2 k-mesh, further k-points of its own for the field's response): 78 s on 16 vCPUs (Intel Xeon)."]}}